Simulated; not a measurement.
{"formula": "Ni2Mo3O8", "space_group": "P6_3mc", "property": "effective masses", "method": {"name": "r²SCAN+U without spin–orbit coupling or phonons, as the bare bands' conductivity masses, averaged over each edge's carriers at 300 K", "program": "The DFT code and BoltzTraP2 26.3.1"}, "notes": ["A carrier's mass is the harmonic mean over directions.", "The distance to the next band is the least at one k-point, among the states within 0.1 eV of the edge.", "The masses are averaged over magnetic domains.", "The moments are held in their order, which a real crystal may have lost at 300 K. Another order, even of nearly the same energy, can halve or double a heavy mass.", "These masses can depend strongly on the U, and with the same U two codes differed by a quarter in one of our tests. Real carriers in such a crystal may hop as small polarons, which are left out.", "The remaining notes are on the crystal's structure and ground state.", "In our tests on oxides of divalent Mn or Ni, the gap in r²SCAN with a U was mostly too narrow, by up to 1.8 eV.", "r²SCAN+U can choose the wrong magnetic order, or give one to a crystal that really has none.", "A U works against bonds between atoms of Mo or W, and favours moments in their place: in our tests with r²SCAN, it removed the pairs of MoO₂'s measured structure, and took the real La₂Mo₂O₇ from 9 to 67 meV per atom above the hull. This crystal has such bonds, so its energy above the hull is probably too high."], "caution": "Some of these results are doubtful; see the notes after them.", "values": {"electron_mass_mₑ": 18, "electron_masses_by_direction_mₑ": {"in the ab plane": 29, "along c": 10}, "electron_density_of_states_mass_mₑ": 17, "effective_density_of_conduction_states_at_300_K_per_cm3": 1.8e+21, "distance_to_the_next_conduction_band_of_its_spin_eV": 0.0, "hole_mass_mₑ": 3.7, "hole_masses_by_direction_mₑ": {"in the ab plane": 4.4, "along c": 2.7}, "hole_density_of_states_mass_mₑ": 5.4, "effective_density_of_valence_states_at_300_K_per_cm3": 3.2e+20, "distance_to_the_next_valence_band_of_its_spin_eV": 0.0}, "structure": {"cell": {"a": 5.745, "c": 9.937}, "sites": [["Ni", "2b", "1/3", "2/3", 0], ["Ni", "2b", "1/3", "2/3", 0.4379], ["Mo", "6c", 0.1456, 0.8544, 0.7007], ["O", "2a", 0, 0, 0.0584], ["O", "2b", "1/3", "2/3", 0.8027], ["O", "6c", 0.1691, 0.8309, 0.3165], ["O", "6c", 0.4886, 0.5114, 0.5843]], "relaxed_in": "r²SCAN+U (U = 2.4 eV on Ni and 2.7 eV on Mo)", "starting_structure": "a calculated one from the Materials Cloud three-dimensional crystals database, as copied in the data set Massive Atomic Diversity"}, "ground_state": {"method": "r²SCAN+U", "program": "dft", "energy_above_hull_meV_per_atom": 127, "magnetic_order": "antiferromagnetic"}, "notes_on_the_results": {"notes": ["The magnetic cell is twice as large as the crystal's primitive cell. That folds the bands, so the next band can be the same one, brought from another wavevector."], "on_the_method": {"known_error": "We have no test on magnets or on bands as narrow as its electrons' and holes', whose masses depend strongly on the functional and the U, and whose real carriers often hop as small polarons."}}, "run_times": {"this_property": ["r²SCAN+U single point with band energies, 8 runs (52 atoms, 96 k-points, spin-polarised): from 8.0 min (bands at 1 k-point) to 17 min (bands at 160 k-points) on 16 vCPUs (AMD EPYC), summing to 1.9 h.", "BoltzTraP2, band interpolation and Boltzmann transport (52 atoms, 44 bands, 266 irreducible k-points): 11 s on 4 vCPUs (AMD EPYC).", "Together these used 31 vCPU-hours."]}}